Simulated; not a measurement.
{"formula": "NiPtGe2", "space_group": "Pmn2_1", "property": "relaxed structure and formation energy", "method": {"name": "r²SCAN", "program": "our DFT code", "known_error": "On alloys and other crystals with few anions or none in our tests, it missed measured formation enthalpies by 0.05 eV per atom and volumes by 1.5% on average. Its competing phases and elements may have used any of our builds. Put on one zero, their energies agreed within 0.13 meV per atom in nine of ten, but about one magnetic run in fifty ended in another state."}, "notes": ["A learned potential took the relaxation's first steps, and DFT finished it. No distortion of lower symmetry was looked for, except any that an order of spins or orbitals brings, so the crystal may be unstable against one.", "The values with spin–orbit coupling rest on a further run, with no atom moved. All the others leave it out. In our tests on six compounds, our DFT code and VASP differed by 0.01 eV per atom on average in the coupling's effect on the formation energy.", "The hull is built from a list of measured and predicted phases of these elements, in the same method. Most of those were relaxed by a learned potential and then loosely by DFT, which in a few left the potential's cell as it was.", "In our tests the cohesive energies of 22 transition metals missed by 0.4 eV per atom on average, and a compound carries its elements' errors in proportion.", "The states at the Fermi level are averaged over about 0.1 eV.", "A label such as Ge1 counts that element's sites, in the structure's order.", "The formation energy is relative to ferromagnetic fcc Ni, fcc Pt and diamond Ge."], "caution": "Some of these results are doubtful; see the notes after them.", "values": {"formation_energy_eV_per_atom": -0.353, "energy_above_hull_meV_per_atom": 24, "cohesive_energy_eV_per_atom": 4.88, "band_gap_eV": 0.0, "states_at_fermi_level_per_eV_per_atom": 0.3, "unenhanced_sommerfeld_coefficient_mJ_per_K2_per_mol_of_atoms": 0.7, "density_g_per_cm3": 11.06, "volume_Å3_per_atom": 14.98, "magnetic_order": "none", "formation_energy_with_spin_orbit_eV_per_atom": -0.341, "band_gap_with_spin_orbit_eV": 0.0, "states_at_fermi_level_with_spin_orbit_per_eV_per_atom": 0.3, "dimensions_of_bonding": 3, "is_polar": true, "nearest_neighbours_Å": {"Pt–Ge": 2.41, "Ni–Ge": 2.44}, "neighbours": {"Ni": "6 Ge at 2.44 to 2.59 Å and 4 Pt (1 at 2.81, 1 at 2.88 and 2 at 2.93 Å)", "Pt": "6 Ge (1 at 2.41, 2 at 2.49 and 3 at 2.58 Å) and 4 Ni (1 at 2.81, 1 at 2.88 and 2 at 2.93 Å)", "Ge1": "3 Pt (1 at 2.41 and 2 at 2.49 Å) and 3 Ni (2 at 2.57 and 1 at 2.59 Å)", "Ge2": "3 Ni (2 at 2.44 and 1 at 2.45 Å) and 3 Pt at 2.58 Å"}, "shortest_distances_of_other_pairs_Å": {"Ge–Ge": 2.93, "Ni–Ni": 3.62, "Pt–Pt": 3.62}, "lowest_mixture_of_other_formulas": [{"formula": "NiGe", "space_group": "Pnma", "share_of_atoms": 0.5, "formation_energy_eV_per_atom": -0.263, "structure_is_from": "the Materials Project"}, {"formula": "PtGe", "space_group": "Pnma", "share_of_atoms": 0.5, "formation_energy_eV_per_atom": -0.471, "structure_is_from": "the Materials Project"}], "energy_above_that_mixture_meV_per_atom": 14}, "structure": {"cell": {"a": 3.615, "b": 5.519, "c": 6.006}, "sites": [["Ni", "2a", 0, 0.2511, 0], ["Pt", "2a", 0, 0.7444, 0.1159], ["Ge", "2a", 0, 0.0588, 0.3941], ["Ge", "2a", 0, 0.5695, 0.7167]], "relaxed_in": "r²SCAN", "before_relaxation": {"source": "a calculated one from the Open Quantum Materials Database", "space_group": "Pmn2_1", "cell": {"a": 3.558, "b": 5.65, "c": 6.099}, "sites": [["Ni", "2a", 0, 0.2494, 0], ["Pt", "2a", 0, 0.7434, 0.1188], ["Ge", "2a", 0, 0.0592, 0.3912], ["Ge", "2a", 0, 0.5699, 0.7211]]}}, "notes_on_the_results": {"notes": ["The crystal lies 24 meV per atom above another structure of this formula, one from OQMD in space group P2_1/m. That structure has a formation energy of −0.377 eV per atom and 14.9 Å³ per atom, and is listed with 8 atoms in its primitive cell. On its own mesh of k-points, that structure's gap is zero in r²SCAN.", "No lower state came from starting with parallel or opposed spins.", "Its electrons could fill whole bands, but these overlap the next by at least 1.61 eV."]}, "run_times": {"relaxation_and_ground_state": ["The learned potential PET-OMat, first guess at the structure, which DFT may not use (8 atoms): 8 s on 4 vCPUs (AMD EPYC).", "Our DFT code, r²SCAN single point, 10 runs (8 atoms): from 16 s (288 k-points, light settings) to 50 s (280 k-points, spin-polarised, light settings) on 4 vCPUs (Intel Xeon), summing to 5.7 min.", "Our DFT code, r²SCAN single point, 4 runs (16 atoms, spin-polarised, light settings): from 21 s (150 k-points) to 37 s (160 k-points) on 16 vCPUs (Intel Xeon), summing to 2.0 min.", "Our DFT code, r²SCAN relaxation (8 atoms, 320 k-points, 7 steps): 10 s on 16 vCPUs (AMD EPYC).", "Our DFT code, r²SCAN single point with band energies (8 atoms, 400 k-points, bands at 307 k-points): 22 s on 16 vCPUs (Intel Xeon).", "Our DFT code, r²SCAN single point with density of states (8 atoms, 192 k-points, 1,536-point k-mesh for the density of states): 13 s on 16 vCPUs (Intel Xeon).", "Our DFT code, r²SCAN+SOC single point with density of states (8 atoms, 192 k-points, 1,536-point k-mesh for the density of states): 69 s on 16 vCPUs (Intel Xeon).", "Together these used 85 vCPU-minutes."]}}